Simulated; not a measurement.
{"formula": "KAlSiO4", "space_group": "P6_3", "property": "Seebeck coefficient against doping and temperature", "of": {"carriers": "electrons"}, "method": {"name": "Boltzmann equation at a constant relaxation time, on r²SCAN's bands with spin–orbit coupling", "program": "The DFT code and BoltzTraP2 26.3.1", "known_error": "In our only tests with gaps over 1 eV in r²SCAN, on three oxides and TiCoSb, whose gaps reach 2.2 eV, it fell short of all 14 measured coefficients, typically by a third. Our checks add no k-points between the lines that a note describes, so a value can occasionally be off by several times what they show, above all where many bands cross near an edge, as in a supercell."}, "notes": ["Each mass is that of one parabolic band with as many electrons and the same conductivity or Seebeck coefficient.", "The values without an axis are for grains of all orientations side by side.", "While one sign of carrier conducts, the coefficient depends on how the relaxation time changes with energy, and not on its length. The second set of values has scattering in proportion to the density of states, which in doped crystals missed measurements by more, nearly always falling short, and sometimes had the wrong sign.", "The highest power factor is sought among the dopings of 10¹⁷ to 10²¹ per cm³ that give the coefficient the carriers' own sign, and leave the Fermi level within 0.5 eV of the gap.", "Doping only moves the Fermi level in the static crystal's bands, which is crude at 10²¹ per cm³. Phonon drag and polarons are left out, and whether the crystal can be so doped or so heated isn't calculated.", "The remaining notes are on the crystal's structure and ground state.", "The gap in r²SCAN is typically 20 to 30% too narrow, by our tests."], "caution": "Some of these results are doubtful; see the notes after them.", "values": {"net_doping_per_cm3": [1e+18, 1e+19, 1e+20, 1e+21], "seebeck_coefficient_microvolt_per_K": {"300 K": [-404, -213, -68, null], "600 K": [-494, -298, -124, null], "900 K": [-547, -350, -166, null]}, "seebeck_coefficient_with_scattering_by_density_of_states_microvolt_per_K": {"300 K": [-360, -173, -45, null], "600 K": [-448, -254, -89, null], "900 K": [-500, -303, -125, null]}, "seebeck_coefficient_by_axis_microvolt_per_K": {"a": {"300 K": [-404, -213, -68, null], "600 K": [-494, -298, -124, null], "900 K": [-547, -350, -166, null]}, "c": {"300 K": [-404, -214, -69, null], "600 K": [-494, -299, -124, null], "900 K": [-548, -351, -167, null]}}, "conductivity_over_relaxation_time_1e18_per_ohm_m_s": {"300 K": [0.056, 0.55, 5.4, null], "600 K": [0.055, 0.54, 5.3, null], "900 K": [0.053, 0.53, 5.2, null]}, "conductivity_over_relaxation_time_by_axis_1e18_per_ohm_m_s": {"a": {"300 K": [0.056, 0.56, 5.4, null], "600 K": [0.055, 0.55, 5.3, null], "900 K": [0.054, 0.53, 5.2, null]}, "c": {"300 K": [0.055, 0.55, 5.3, null], "600 K": [0.054, 0.54, 5.3, null], "900 K": [0.053, 0.53, 5.2, null]}}, "fermi_level_above_the_conduction_band_bottom_eV": {"300 K": [-0.06, 0.01, 0.15, null], "600 K": [-0.17, -0.04, 0.14, null], "900 K": [-0.3, -0.12, 0.11, null]}, "conductivity_mass_in_electron_masses": {"300 K": [0.51, 0.51, 0.52, null], "600 K": [0.52, 0.52, 0.53, null], "900 K": [0.53, 0.53, 0.54, null]}, "seebeck_mass_in_electron_masses": {"300 K": [0.5, 0.5, 0.51, null], "600 K": [0.5, 0.5, 0.51, null], "900 K": [0.51, 0.51, 0.51, null]}, "highest_power_factor_over_relaxation_time_1e10_W_per_m_K2_s": {"300 K": 3.0, "600 K": 8.2, "900 K": 15}, "doping_at_that_power_factor_per_cm3": {"300 K": 3e+19, "600 K": 9e+19, "900 K": 2e+20}, "seebeck_coefficient_at_that_power_factor_microvolt_per_K": {"300 K": -130, "600 K": -132, "900 K": -135}, "gap_of_these_bands_eV": 5.22}, "structure": {"cell": {"a": 5.147, "c": 8.777}, "sites": [["K", "2a", 0, 0, 0], ["Al", "2b", "1/3", "2/3", 0.1929], ["Si", "2b", "1/3", "2/3", 0.8108], ["O", "2b", "1/3", "2/3", 0.9951], ["O", "6c", 0.0149, 0.6239, 0.7527]], "relaxed_in": "r²SCAN", "starting_structure": "a calculated one from the Materials Project"}, "ground_state": {"method": "r²SCAN", "program": "dft", "energy_above_hull_meV_per_atom": 0, "magnetic_order": "none"}, "notes_on_the_results": {"notes": ["The bands have a gap of 5.22 eV, against a gap of 5.23 eV without spin–orbit coupling.", "Within 0.3 eV of their bottom, the conduction bands have minima at Γ (one valley).", "The sums count the calculated bands' states within 1.2 eV of the band edges, with BoltzTraP2's limit on the Fermi function's argument (fd._FD_XMAX) set to 60. For the second set, our script finds the mean squared velocity at each energy in bins of 0.005 meV, on up to eight randomly shifted k-meshes.", "BoltzTraP2 interpolated the bands from 275 k-points that symmetry leaves distinct, and misses further points near the edges by about 1 meV. The crystal's lattice planes lie up to 8.8 Å apart, so each k-point near a band edge was put on a line of 20 across the zone, at right angles to those planes. As a check, the sums were repeated with lines of half as many, and with a Fourier series that is smoother from one line to the next, each time with other random shifts. That changes the given tables of Seebeck coefficients and conductivities by 1% or less, with a coefficient's size taken as at least 86 μV/K and at most 500.", "A null Seebeck coefficient at one doping is where the Fermi level would lie over 0.5 eV beyond the gap, which wasn't calculated."]}, "run_times": {"this_property": ["r²SCAN+SOC single point with band energies, 3 runs (14 atoms, 75 k-points): from 10 s (bands at 12 k-points) to 33 s (bands at 56 k-points) on 16 vCPUs (Intel Xeon), summing to 58 s.", "r²SCAN+SOC single point with band energies (14 atoms, 75 k-points, bands at 214 k-points): 2.0 min on 16 vCPUs (Intel Xeon).", "BoltzTraP2, band interpolation and Boltzmann transport, 3 runs (14 atoms, 16 bands): from 38 s (185 irreducible k-points) to 52 s (275 irreducible k-points) on 4 vCPUs (AMD EPYC), summing to 2.2 min.", "BoltzTraP2, band interpolation and search for valleys (14 atoms, 16 bands, 67 irreducible k-points): 4 s on 4 vCPUs (AMD EPYC).", "Together these used 57 vCPU-minutes."]}}